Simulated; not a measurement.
{"formula": "Co(H3PO4)2(H2PO4)2", "space_group": "P-1", "property": "effective masses", "method": {"name": "r²SCAN+U+rVV10 without spin–orbit coupling or phonons, as the bare bands' conductivity masses, averaged over each edge's carriers at 300 K", "program": "The DFT code and BoltzTraP2 26.3.1"}, "notes": ["A carrier's mass is the harmonic mean over directions.", "The distance to the next band is the least at one k-point, among the states within 0.1 eV of the edge.", "A density-of-states mass is that of one band with both spins which would hold as many carriers.", "The moments are held in their order, which a real crystal may have lost at 300 K. Another order, even of nearly the same energy, can halve or double a heavy mass.", "Values are capped at 50 mₑ. A heavier mass is only rough, and the interpolation's noise can make it far too light.", "These masses can depend strongly on the U, and with the same U two codes differed by a quarter in one of our tests. Real carriers in such a crystal may hop as small polarons, which are left out.", "Coordinates of k are in the reciprocal axes of the conventional cell.", "The remaining notes are on the crystal's structure and ground state.", "In our tests on oxides, the gap in r²SCAN with a U missed measured ones by 0.5 eV on average, and was about as often too wide as too narrow.", "r²SCAN+U+rVV10 can choose the wrong magnetic order, or give one to a crystal that really has none."], "caution": "Some of these results are doubtful; see the notes after them.", "values": {"electron_mass_mₑ": "over 50", "electron_masses_by_direction_mₑ": {"along a": "over 50", "at 6° from b": "over 50", "at 5° from the normal to the ab plane": "over 50"}, "electron_density_of_states_mass_mₑ": 19, "effective_density_of_conduction_states_at_300_K_per_cm3": 2e+21, "conduction_bottom_at": "zone-boundary point k = (0, 0.5, 0)", "distance_to_the_next_conduction_band_of_its_spin_eV": 0.99, "distance_to_the_conduction_bottom_of_the_other_spin_eV": 1.42, "hole_mass_mₑ": 44, "hole_masses_by_direction_mₑ": {"at 16° from [110]": 25, "at 19° from a": 37, "at 3° from the normal to the ab plane": "over 50"}, "hole_density_of_states_mass_mₑ": 11, "effective_density_of_valence_states_at_300_K_per_cm3": 9.1e+20, "valence_top_at": "zone-boundary point k = (0.5, 0.5, −0.5)", "distance_to_the_next_valence_band_of_its_spin_eV": 0.1, "distance_to_the_valence_top_of_the_other_spin_eV": 0.55}, "structure": {"cell": {"a": 5.249, "b": 7.114, "c": 7.97, "alpha": 100.24, "beta": 97.46, "gamma": 92.47}, "sites": [["Co", "1a", 0, 0, 0], ["H", "2i", 0.0135, 0.6343, 0.7596], ["H", "2i", 0.2288, 0.1338, 0.5762], ["H", "2i", 0.3473, 0.3206, 0.9622], ["H", "2i", 0.3659, 0.9095, 0.2643], ["H", "2i", 0.3999, 0.4199, 0.3597], ["P", "2i", 0.0494, 0.3262, 0.7506], ["P", "2i", 0.433, 0.828, 0.7705], ["O", "2i", 0.0965, 0.495, 0.2762], ["O", "2i", 0.106, 0.2333, 0.5667], ["O", "2i", 0.107, 0.8119, 0.1734], ["O", "2i", 0.1617, 0.8189, 0.8164], ["O", "2i", 0.3073, 0.3972, 0.8683], ["O", "2i", 0.3512, 0.1662, 0.0825], ["O", "2i", 0.4443, 0.6503, 0.6244], ["O", "2i", 0.467, 0.0108, 0.6875]], "relaxed_in": "r²SCAN+U+rVV10 (U = 2.3 eV on Co)", "starting_structure": "a calculated one from the Materials Project"}, "ground_state": {"method": "r²SCAN+U+rVV10", "program": "dft", "energy_above_hull_meV_per_atom": 0, "magnetic_order": "ferromagnetic", "kind_of_order_is_decided_in_this_method": false}, "notes_on_the_results": {"notes": ["Electrons, whose edge lies at the zone-boundary point k = (0, 0.5, 0): 130 mₑ along a, 1100 at 6° from b and 3800 at 5° from the normal to the ab plane, with a harmonic mean of 350. Their density-of-states mass, that of one band with both spins which would hold as many carriers as all their valleys do, is 18.7 mₑ. At the edge's own wavevector, the next band of its spin lies 1.03 eV higher. Among the states within 0.1 eV of the edge, that vertical distance falls to about 0.99 eV. The other spin's edge lies about 1.42 eV higher.", "Holes, whose edge lies at the zone-boundary point k = (0.5, 0.5, −0.5): 25.2 mₑ at 16° from [110], 37.2 at 19° from a and 450 at 3° from the normal to the ab plane, with a harmonic mean of 43.6. Their density-of-states mass, that of one band with both spins which would hold as many carriers as all their valleys do, is 10.9 mₑ. At the edge's own wavevector, the next band of its spin lies 0.20 eV lower. Among the states within 0.1 eV of the edge, that vertical distance falls to about 0.10 eV. The other spin's edge lies about 0.55 eV lower.", "The remaining notes are on the crystal's structure and ground state.", "The magnetic order is undecided, since the lowest states are too close to rank with confidence."], "on_the_method": {"known_error": "We have no test on magnets or on bands as narrow as its electrons' and holes', whose masses depend strongly on the functional and the U, and whose real carriers often hop as small polarons."}}, "run_times": {"this_property": ["r²SCAN+U+rVV10 single point with band energies, 4 runs (31 atoms, 150 k-points, spin-polarised): from 37 s (bands at 40 k-points) to 80 s (bands at 320 k-points) on 16 vCPUs (AMD EPYC), summing to 3.9 min.", "BoltzTraP2, band interpolation and Boltzmann transport (31 atoms, 3 bands, 98 irreducible k-points): 3 s on 4 vCPUs (AMD EPYC).", "Together these used 63 vCPU-minutes."]}}